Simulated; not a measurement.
{"material": "amorphous Al₆₀Si₄₀ oxide", "nominal_atomic_percent": {"Al": 22.22, "O": 62.96, "Si": 14.81}, "how_its_cells_were_made": "The learned potential PET-MAD-S 1.6 cooled 6 melts of about 99 atoms (starting temperature 3500 to 4400 K) at 78 to 97 K/ps, with its pressure corrected to DFT's, to 45% of their starting temperature, and then to 300 K in a few ps. VASP, in r²SCAN+rVV10 without spin, then relaxed each glass's atoms and volume at 0 K. Springs kept the hot anions from pairing. So fast a quench leaves more disorder than a real glass has, and the composition may really crystallise or unmix.", "cell": "Number 1 of 6. One cell's values scatter about the glass's.", "atoms_in_the_cell": {"Al": 22, "O": 63, "Si": 15}, "structure": {"method": "A learned potential's quench, last relaxed in r²SCAN+rVV10 by our DFT code.", "cubic_cell_side_angstrom": 10.75, "positions_angstrom": {"Al": [[10.0, 8.85, 9.48], [5.31, 6.66, 0.24], [5.03, 4.59, 9.19], [2.65, 1.72, 4.42], [1.64, 4.09, 2.27], [2.36, 8.87, 8.74], [10.54, 6.09, 0.47], [5.86, 8.82, 2.61], [3.39, 6.93, 2.28], [4.57, 8.01, 5.18], [0.48, 3.48, 0.08], [1.25, 0.53, 10.43], [7.25, 0.9, 5.62], [2.57, 1.24, 7.37], [3.63, 1.72, 9.81], [3.29, 10.41, 1.84], [4.7, 2.98, 5.58], [7.78, 7.49, 3.87], [7.97, 10.44, 10.03], [5.37, 10.48, 8.41], [5.6, 1.19, 3.07], [0.84, 1.15, 2.45]], "O": [[8.88, 9.1, 0.15], [0.16, 3.01, 5.69], [2.37, 3.72, 0.63], [6.83, 0.5, 4.03], [5.7, 2.47, 1.88], [5.01, 2.78, 10.07], [0.67, 7.43, 1.14], [7.87, 2.63, 8.29], [10.16, 7.5, 6.86], [5.12, 6.47, 9.16], [6.72, 7.67, 10.69], [6.11, 8.28, 4.31], [10.24, 7.12, 9.33], [3.31, 4.55, 9.11], [1.02, 5.3, 10.1], [6.31, 10.6, 9.83], [2.75, 8.63, 2.16], [2.7, 5.31, 2.88], [1.78, 7.4, 8.03], [8.69, 9.63, 8.53], [6.85, 8.0, 7.68], [0.65, 9.86, 9.42], [0.35, 5.15, 7.42], [9.9, 3.49, 9.76], [0.6, 1.83, 0.79], [9.44, 7.85, 4.18], [4.42, 1.85, 4.21], [6.33, 2.42, 6.12], [8.9, 6.48, 0.9], [5.87, 4.28, 7.74], [1.83, 0.71, 5.64], [8.8, 3.3, 4.08], [3.62, 6.95, 4.15], [4.48, 4.54, 4.85], [6.64, 10.51, 7.01], [7.63, 5.78, 4.04], [3.12, 0.59, 0.31], [8.88, 1.36, 5.87], [8.06, 4.46, 6.31], [4.19, 0.98, 8.26], [2.26, 10.08, 7.45], [7.56, 8.35, 2.28], [8.66, 9.32, 5.97], [2.63, 8.7, 10.45], [0.72, 9.1, 5.35], [1.93, 1.66, 9.07], [3.48, 9.36, 5.25], [1.67, 2.77, 3.34], [3.4, 6.22, 0.52], [4.71, 7.05, 6.59], [10.11, 5.35, 4.97], [2.4, 0.49, 3.08], [5.69, 4.87, 0.25], [4.47, 8.92, 8.41], [0.99, 10.18, 1.21], [0.12, 4.57, 1.52], [1.92, 5.12, 5.38], [3.18, 2.54, 6.3], [10.34, 1.18, 3.65], [7.55, 3.1, 0.11], [5.01, 10.35, 2.29], [8.97, 1.06, 10.13], [5.05, 7.41, 1.88]], "Si": [[5.29, 7.55, 7.97], [3.21, 5.4, 4.49], [0.34, 6.69, 7.95], [9.77, 2.15, 4.79], [0.46, 4.6, 5.89], [2.06, 9.85, 5.82], [6.02, 3.25, 0.55], [1.6, 8.68, 0.95], [7.12, 3.49, 7.16], [8.6, 4.75, 4.78], [8.6, 2.57, 9.75], [2.59, 5.07, 10.42], [8.05, 7.8, 0.79], [7.73, 9.28, 7.27], [10.01, 8.42, 5.54]]}}, "density": {"method": "The volume that VASP's r²SCAN+rVV10 gave after the learned potential's quench.", "known_error": "It was 4% from the measured density (root mean square) in 45 oxide glasses and dense films.", "g_per_cm3": 2.7}, "thermal_conductivity": {"method": "Calculated by the harmonic theory of Allen and Feldman, in r²SCAN+rVV10 without spin, by our plane-wave PAW DFT code. That relaxed the cell's atoms again at its volume, to 0.003 eV/Å, and found its force constants by perturbation theory, at 500 eV and Γ. They were interpolated to 4×4×4 wavevectors, with the long-ranged forces of the Born charges. A mode's diffusivity sums its couplings to the others by the heat flux, and we gave that sum's delta function a Gaussian's standard deviation of 1.5 meV, which is four spacings of the lower half of the modes. The modes have Bose–Einstein statistics, and the structure is frozen at every temperature. Anharmonicity, the long free paths of sound waves, any electrons' heat and a film's interfaces are left out.", "known_error": "It usually reads low, and it failed its check on films. For about 55 bulk oxide glasses at room temperature, it gave a median 0.8 of the measured value, and 0.65 to 1.1 for eight in ten. About a quarter of those were measured as diffusivities, which we multiplied by our own heat capacities. For 19 oxide and nitride films the median was 0.8 too, but that range was 0.5 to 1.6, and it predicted the changes between one laboratory's films no better than assuming none. In–Zn and In–Ga–Zn oxides read 0.45 to 0.75, and no oxide of Hf or Zr could be checked. Other temperatures are nearly unchecked, and the cold values can be much lower still, as Si₃N₄'s was at 100 K.", "at_300_k_w_per_m_k": 1.04, "along_x_y_and_z_at_300_k_w_per_m_k": [1.06, 1.06, 1.01], "by_temperature_w_per_m_k": {"100 K": 0.459, "150 K": 0.677, "200 K": 0.837, "250 K": 0.955, "300 K": 1.04, "400 K": 1.16, "500 K": 1.23, "600 K": 1.28}}, "dielectric_response": {"method": "Perturbation theory in r²SCAN+rVV10 by our DFT code, on a shifted 2×2×2 mesh, with the ions' part from the harmonic modes at Γ. One soft mode can dominate that part in a cell.", "known_error": "These weren't themselves checked against measurements. In 356 oxide cells both constants were a median 2% above those of a method in VASP, whose static constant erred by about 25% against measured oxides. That one was 1.6 to 1.8 times too high for five of nine films with much La or Zr, and only 0.4 to 0.6 of the four highest measured constants, those of Nb₂O₅, SrTa₂O₆, LaLuO₃ and a bismuth borate.", "electronic_dielectric_constant": 2.49, "static_dielectric_constant": 6.48, "mean_born_charges_e": {"Al": 2.71, "O": -1.7, "Si": 3.16}}, "run_times": ["r²SCAN+rVV10 relaxation, perturbation theory with a field and Allen–Feldman sums in our DFT code (100 atoms): 350 s on 16 vCPUs (AMD EPYC)."]}